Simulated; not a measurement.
{"formula": "NpAsP", "space_group": "P4/nmm", "property": "plasma frequency and Fermi velocity", "method": {"name": "r²SCAN", "program": "The DFT code and BoltzTraP2 26.3.1", "known_error": "In our tests on 28 metals, its plasma frequencies missed the measured ones by 13% in the median and were mostly too high, most of all in the magnets Fe and FeSn, at 1.7 and 2.6 times the measured."}, "notes": ["In reality an actinide's 5f bands are much changed by spin–orbit coupling and by correlation, which are left out, so these figures are only a rough guide wherever those bands reach the Fermi level.", "These are the figures of the magnetic order that is given, and can change much with that order.", "The remaining notes are on the crystal's structure and ground state.", "A partly filled 5f shell has several states in r²SCAN, and a calculation can end in one that is up to 0.1 eV per atom above the lowest, with another gap and another ranking of the magnetic orders. In our tests, r²SCAN's volumes for metals with moments on uranium, plutonium or americium ran from 6% too small to 15% too large.", "The ground state's moments on neptunium are the spins alone, without the orbital moments that spin–orbit coupling brings. The real moments on neptunium, and their order, may be quite different, and in many such metals they vanish.", "DFT can miss strong correlation in the 5f bands of neptunium, so the real states at the Fermi level may be quite different.", "r²SCAN can give a metal moments that are too large, or that the real one lacks, and can choose the wrong order."], "caution": "Some of these results are doubtful; see the notes after them.", "values": {"plasma_frequency_eV": null, "rms_fermi_velocity_1e5_m_per_s": null, "resistivity_times_mean_free_path_1e-16_ohm_m2": null}, "structure": {"origin_choice": 2, "cell": {"a": 3.906, "c": 8.134}, "sites": [["Np", "2c", 0.25, 0.25, 0.2947], ["As", "2a", 0.75, 0.25, 0], ["P", "2c", 0.25, 0.25, 0.6385]], "relaxed_in": "r²SCAN", "starting_structure": "a guess, made by putting other elements into another crystal's structure, and relaxing or resizing it with learned potentials"}, "ground_state": {"method": "r²SCAN", "program": "dft", "energy_above_hull_meV_per_atom": 43, "magnetic_order": "antiferromagnetic", "kind_of_order_is_decided_in_this_method": false}, "notes_on_the_results": {"notes": ["The sums over the Fermi surface are at 300 K, without spin–orbit coupling. The plasma frequency is Drude's, unscreened. All electrons are taken to have one mean free path λ, which isn't calculated. Correlations that make electrons heavier are left out. The figures below failed a check, so they are only a guide, and aren't given as values.", "The plasma frequency is 5.01 eV in the ab plane and 1.80 along c, with a root mean square of 4.22. The root-mean-square velocity is 5.48 × 10⁵ m/s. On their own k-mesh, these sums have 0.47 states per eV and atom at the Fermi level.", "The resistivity times λ is 14.3 × 10⁻¹⁶ Ω m² in the ab plane and 44.2 along c, with a harmonic mean of 18.4.", "These figures fail our check of the slopes at some points, where the interpolated ones are about 8% too shallow.", "The remaining notes are on the crystal's structure and ground state.", "The magnetic order is undecided, since the lowest states are too close to rank with confidence.", "Spin–orbit coupling takes the ground state's density of states at the Fermi level from 0.49 to 0.66 per eV per atom. So large a change may come from a sharp peak, and is then unreliable."]}, "run_times": {"this_property": ["r²SCAN single point with band energies, 34 runs (12 atoms, 392 k-points, spin-polarised): from 45 s (bands at 44 k-points) to 6.9 min (bands at 667 k-points) on 16 vCPUs, summing to 83 min.", "BoltzTraP2, band interpolation and Boltzmann transport, 5 runs (12 atoms, 20 bands): from 5 s (44 irreducible k-points) to 18 s (1,377 irreducible k-points) on 4 vCPUs (AMD EPYC), summing to 44 s.", "BoltzTraP2, band interpolation and Boltzmann transport, 2 runs (12 atoms, 20 bands): 2.2 min (3,750 irreducible k-points) and 10 min (10,008 irreducible k-points) on 32 vCPUs (AMD EPYC).", "Together these used 29 vCPU-hours."]}}